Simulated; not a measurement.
{"material": "amorphous Ge₁₉As₁₇Se₆₄", "nominal_atomic_percent": {"As": 17.0, "Ge": 19.0, "Se": 64.0}, "how_its_cells_were_made": "A learned potential (a NEP) cooled 6 melts of about 100 atoms (starting temperature 1200 K) at 0.7 K/ps, under 0.3 GPa, and another, PET-MAD, annealed them. VASP, in r²SCAN+rVV10 without spin, then relaxed each glass's atoms and volume at 0 K. The melts were cooled under a load, which was chosen to bring six trial glasses near their measured densities. So fast a quench leaves more disorder than a real glass has, and the composition may really crystallise or unmix.", "cell": "Number 1 of 6. One cell's values scatter about the glass's.", "atoms_in_the_cell": {"As": 16, "Ge": 19, "Se": 63}, "structure": {"method": "A learned potential's quench, last relaxed in r²SCAN+rVV10 by our DFT code.", "cubic_cell_side_angstrom": 14.669, "positions_angstrom": {"As": [[8.43, 13.73, 6.76], [12.81, 11.52, 11.43], [2.36, 1.38, 2.74], [1.8, 12.93, 1.04], [10.27, 0.48, 3.94], [2.52, 0.47, 13.1], [13.23, 0.46, 6.26], [2.01, 9.98, 4.48], [0.33, 10.04, 8.91], [13.34, 4.56, 14.21], [7.11, 9.91, 9.13], [10.45, 5.52, 7.11], [13.09, 7.12, 5.07], [11.08, 0.79, 11.27], [4.86, 7.19, 5.84], [3.65, 6.38, 13.2]], "Ge": [[6.47, 6.63, 8.54], [6.75, 7.4, 0.55], [13.4, 3.72, 11.07], [9.6, 12.23, 10.41], [3.16, 4.27, 4.27], [12.21, 9.96, 2.94], [5.74, 4.05, 11.0], [13.48, 5.49, 8.11], [1.91, 4.82, 1.09], [4.34, 9.78, 2.27], [5.31, 14.31, 7.14], [8.33, 2.42, 12.93], [13.95, 12.8, 4.2], [3.42, 11.79, 14.23], [9.29, 1.53, 1.07], [9.77, 8.37, 2.01], [3.56, 1.17, 9.87], [2.27, 1.5, 6.63], [1.07, 9.97, 11.95]], "Se": [[3.78, 5.38, 11.01], [1.97, 9.58, 2.07], [6.79, 4.3, 8.87], [4.07, 4.6, 0.09], [13.17, 11.95, 2.12], [10.36, 2.86, 14.09], [0.61, 13.91, 13.85], [6.48, 12.31, 6.69], [4.22, 7.32, 8.18], [0.82, 2.73, 1.37], [7.47, 13.08, 11.01], [2.0, 6.01, 3.18], [8.39, 13.73, 4.36], [10.6, 14.35, 1.68], [4.26, 2.8, 2.77], [4.39, 10.57, 4.5], [8.76, 1.36, 10.85], [1.48, 0.81, 10.92], [5.3, 7.63, 2.39], [12.38, 4.2, 6.42], [8.43, 9.02, 0.19], [8.9, 6.43, 3.07], [1.55, 12.33, 4.69], [2.95, 9.65, 13.34], [3.58, 14.54, 1.31], [12.29, 5.47, 12.22], [1.06, 8.21, 10.36], [14.64, 7.19, 6.96], [7.14, 1.08, 7.39], [5.42, 11.21, 0.73], [0.37, 4.42, 9.47], [7.78, 7.78, 10.1], [9.93, 10.2, 3.51], [7.93, 5.42, 1.15], [4.01, 13.27, 12.49], [13.96, 0.49, 3.94], [10.56, 11.11, 12.25], [11.13, 13.82, 9.49], [14.42, 2.78, 12.96], [1.28, 3.2, 5.31], [0.59, 0.11, 7.58], [4.07, 13.68, 9.04], [3.84, 0.23, 5.36], [12.66, 10.09, 9.48], [9.16, 2.54, 3.2], [3.54, 2.78, 8.18], [6.78, 10.84, 11.35], [5.07, 4.8, 5.51], [12.12, 2.28, 9.7], [5.82, 7.46, 13.06], [13.59, 9.48, 4.79], [0.51, 6.16, 14.38], [11.51, 6.26, 9.17], [12.08, 8.21, 1.37], [10.85, 7.55, 5.86], [5.26, 1.75, 11.43], [9.31, 10.76, 8.56], [7.22, 7.28, 6.37], [1.21, 11.76, 10.42], [12.55, 12.79, 6.14], [7.26, 1.07, 14.58], [7.33, 4.56, 12.7], [13.73, 10.06, 13.17]]}}, "density": {"method": "The volume that VASP's r²SCAN+rVV10 gave after the learned potential's quench.", "known_error": "It was about 4% under the measured density in 32 chalcogenide glasses and films.", "g_per_cm3": 3.97}, "thermal_conductivity": {"method": "Calculated by the harmonic theory of Allen and Feldman, in r²SCAN+rVV10 without spin, by our plane-wave PAW DFT code. That relaxed the cell's atoms again at its volume, to 0.003 eV/Å, and found its force constants by perturbation theory, at 300 eV and Γ. They were interpolated to 4×4×4 wavevectors, with the long-ranged forces of the Born charges. A mode's diffusivity sums its couplings to the others by the heat flux, and we gave that sum's delta function a Gaussian's standard deviation of 0.41 meV, which is four spacings of the lower half of the modes. The modes have Bose–Einstein statistics, and the structure is frozen at every temperature. Anharmonicity, the long free paths of sound waves, any electrons' heat and a film's interfaces are left out.", "known_error": "It usually reads low, and it failed its check on changes. For about 35 chalcogenide glasses and films at room temperature, it gave a median of about 0.75 of the measured value, and 0.6 to 1.15 for eight in ten. Most bulk selenides read about 0.7, as did Ge₂Sb₂Te₅, the best-measured film, while one laboratory's films and two Te-rich glasses mostly read high. It followed the changes among bulk Ge–Ga–Se glasses, but among like tellurides it did worse than assuming none. Other temperatures are unchecked, and many such glasses soften or crystallise below 600 K.", "at_300_k_w_per_m_k": 0.129, "along_x_y_and_z_at_300_k_w_per_m_k": [0.119, 0.133, 0.135], "by_temperature_w_per_m_k": {"100 K": 0.115, "150 K": 0.122, "200 K": 0.126, "250 K": 0.128, "300 K": 0.129, "400 K": 0.13, "500 K": 0.131, "600 K": 0.131}}, "dielectric_response": {"method": "Perturbation theory in r²SCAN+rVV10 by our DFT code, on one shifted k-point, with the ions' part from the harmonic modes at Γ. One soft mode can dominate that part in a cell.", "known_error": "These weren't checked against measurements, and defect levels in a quenched cell's gap can inflate them. In 99 chalcogenide cells the electronic constant was a median 6% above that of a method in VASP, and the static one 9%.", "electronic_dielectric_constant": 5.81, "static_dielectric_constant": 7.61, "mean_born_charges_e": {"As": 1.58, "Ge": 2.37, "Se": -1.12}}, "run_times": ["r²SCAN+rVV10 relaxation, perturbation theory with a field and Allen–Feldman sums in our DFT code (98 atoms): 1,000 s on 16 vCPUs (AMD EPYC)."]}